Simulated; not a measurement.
{"formula": "Zn2MnO4", "space_group": "P4_322", "property": "magnetic ground state among collinear orders", "method": {"name": "r²SCAN+U (U = 1.7 eV on Mn)", "program": "dft", "known_error": "On oxides and halides with a U in our tests, it told rightly whether a magnet has a net moment or is an antiferromagnet in 158 of 184, missed measured ordered moments by 0.3 μB on average, and gave an order to 10 of 11 that really have none. Its competing phases and elements may have used any of our builds. Put on one zero, their energies agreed within 0.13 meV per atom in nine of ten, but about one magnetic run in fifty ended in another state."}, "notes": ["The moments are spins alone, and a site's is that within a sphere whose radius is about 0.4 of its atom's shortest bond.", "A label such as O2 counts that element's sites, in the structure's order.", "In our tests on oxides, the gap in r²SCAN with a U missed measured ones by 0.5 eV on average, and was about as often too wide as too narrow."], "caution": "Some of these results are doubtful; see the notes after them.", "structure": {"cell": {"a": 5.926, "c": 8.234}, "sites": [["Zn", "4a", 0, 0.2451, 0], ["Zn", "4c", 0.25, 0.25, 0.625], ["Mn", "4b", 0.5, 0.2523, 0], ["O", "8d", 0.0318, 0.271, 0.2522], ["O", "8d", 0.2686, 0.4833, 0.0185]], "relaxed_in": "r²SCAN+U (U = 1.7 eV on Mn)", "starting_structure": "a guess, made by putting other elements into another crystal's structure, and relaxing or resizing it with learned potentials"}, "values": {"magnetic_order": "antiferromagnetic", "kind_of_order_is_decided_in_this_method": true, "net_moment_μB_per_formula_unit": 0.0, "site_moments_μB": {"Mn": [2.64, -2.64], "O2": [0.03, -0.03]}, "list_of_orders": [{"order": "the ground state's order (spins opposed in none of the Mn–Mn pairs at 2.92 Å, none at 5.06 Å and all at 5.09 Å)", "energy_meV_per_magnetic_atom": -2.7}, {"order": "spins opposed in none of the Mn–Mn pairs at 2.92 Å, none at 5.06 Å and half at 5.09 Å", "energy_meV_per_magnetic_atom": -0.7}, {"order": "parallel spins", "energy_meV_per_magnetic_atom": 0}, {"order": "spins opposed in half of the Mn–Mn pairs at 2.92 Å, all at 5.06 Å and none at 5.09 Å", "energy_meV_per_magnetic_atom": 6.9}, {"order": "spins opposed in all of the Mn–Mn pairs at 2.92 Å, none at 5.06 Å and half at 5.09 Å", "energy_meV_per_magnetic_atom": 13.1}]}, "ground_state": {"method": "r²SCAN+U", "program": "dft", "energy_above_hull_meV_per_atom": 0}, "notes_on_the_results": {"notes": ["By their coarse meshes of k-points, the list's energies can be several meV off.", "Spins are parallel out to 5.06 Å, and opposed in all of the Mn–Mn pairs at 5.09 Å and in all at 5.13 Å. The spins form (110) layers 2.1 Å apart, two up and two down.", "This is the lowest state found from ten collinear starts. The list's distances and energies, per Mn, are from rougher runs with fewer k-points, on the structure relaxed from parallel spins. With the full k-points, and relaxed only where that promised a gain, this state lies 2.7 meV per Mn below parallel spins. Relaxing this order promised next to no gain, so its structure is the one to which the parallel start relaxed. The list leaves out further states, from +7.2 up."]}}